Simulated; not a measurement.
{"formula": "Pd5Al2Ge", "space_group": "Pbam", "property": "relaxed structure and formation energy", "method": {"name": "r²SCAN", "program": "dft", "known_error": "On alloys and other crystals with few anions or none in our tests, it missed measured formation enthalpies by 0.05 eV per atom and volumes by 1.5% on average. Its competing phases and elements may have used any of our builds. Put on one zero, their energies agreed within 0.13 meV per atom in nine of ten, but about one magnetic run in fifty ended in another state."}, "notes": ["A learned potential took the relaxation's first steps, and DFT finished it. No distortion of lower symmetry was looked for, except any that an order of spins or orbitals brings, so the crystal may be unstable against one.", "The hull is built from a list of measured and predicted phases of these elements, in the same method. Most of those were relaxed by a learned potential and then loosely by DFT, which in a few left the potential's cell as it was.", "In our tests the cohesive energies of 22 transition metals missed by 0.4 eV per atom on average, and a compound carries its elements' errors in proportion.", "The states at the Fermi level are averaged over about 0.1 eV.", "A label such as Pd1 counts that element's sites, in the structure's order.", "The formation energy is relative to fcc Pd (ferromagnetic in r²SCAN, unlike the real metal; the moments lower that metal by about 10 meV per Pd atom), fcc Al and diamond Ge.", "Our list of phases has no other structure of this formula, so none was compared."], "structure": {"cell": {"a": 5.458, "b": 10.436, "c": 4.089}, "sites": [["Pd", "2a", 0, 0, 0], ["Pd", "4g", 0.1154, 0.2723, 0], ["Pd", "4h", 0.1809, 0.6024, 0.5], ["Al", "4h", 0.1367, 0.851, 0.5], ["Ge", "2c", 0, 0.5, 0]], "relaxed_in": "r²SCAN", "before_relaxation": {"source": "a calculated one from the Alexandria database", "space_group": "Pbam", "cell": {"a": 5.499, "b": 10.584, "c": 4.107}, "sites": [["Pd", "2a", 0, 0, 0], ["Pd", "4g", 0.1136, 0.2725, 0], ["Pd", "4h", 0.1834, 0.6027, 0.5], ["Al", "4h", 0.1379, 0.8506, 0.5], ["Ge", "2c", 0, 0.5, 0]]}}, "values": {"formation_energy_eV_per_atom": -0.696, "energy_above_hull_meV_per_atom": 42, "cohesive_energy_eV_per_atom": 4.64, "band_gap_eV": 0.0, "states_at_fermi_level_per_eV_per_atom": 0.37, "unenhanced_sommerfeld_coefficient_mJ_per_K2_per_mol_of_atoms": 0.87, "density_g_per_cm3": 9.39, "volume_Å3_per_atom": 14.56, "magnetic_order": "none", "dimensions_of_bonding": 3, "is_polar": false, "nearest_neighbours_Å": {"Pd–Ge": 2.46, "Pd–Al": 2.53}, "neighbours": {"Pd1": "4 Al at 2.67 Å, 2 Ge at 2.73 Å and 6 Pd (4 at 2.89 and 2 at 2.91 Å)", "Pd2": "1 Ge at 2.46 Å, 4 Al (2 at 2.59 and 2 at 2.78 Å) and 7 Pd at 2.77 to 2.93 Å", "Pd3": "2 Ge at 2.51 Å, 4 Al at 2.53 to 3.01 Å and 7 Pd at 2.89 to 2.93 Å", "Al": "10 Pd at 2.53 to 3.01 Å", "Ge": "8 Pd (2 at 2.46, 4 at 2.51 and 2 at 2.73 Å) [cube]"}, "shortest_distances_of_other_pairs_Å": {"Al–Ge": 3.25, "Al–Al": 3.45}, "lowest_mixture_of_other_formulas": [{"formula": "Pd5Al3", "space_group": "Pbam", "share_of_atoms": 0.5, "formation_energy_eV_per_atom": -0.853, "structure_is_from": "the Materials Project"}, {"formula": "Pd2Ge", "space_group": "P-62m", "share_of_atoms": 0.375, "formation_energy_eV_per_atom": -0.522, "structure_is_from": "the Materials Project"}, {"formula": "PdAl", "space_group": "P2_13", "share_of_atoms": 0.125, "formation_energy_eV_per_atom": -0.926, "structure_is_from": "the Materials Project"}], "energy_above_that_mixture_meV_per_atom": 42}, "notes_on_the_results": {"notes": ["No lower state came from starting with parallel spins."]}, "run_times": {"relaxation_and_ground_state": ["The learned potential PET-MAD, first guess at the structure, which DFT may not use (16 atoms): 16 s on 4 vCPUs (AMD EPYC).", "r²SCAN single point, 2 runs (16 atoms): 13 s (140 k-points, light settings) and 22 s (48 k-points, spin-polarised) on 4 vCPUs (AMD EPYC).", "r²SCAN single point, 3 runs (16 atoms): from 9 s (378 k-points) to 10 s (140 k-points, spin-polarised, light settings) on 16 vCPUs (AMD EPYC), summing to 29 s.", "r²SCAN relaxation, 2 runs (16 atoms): 15 s (180 k-points, 6 steps) and 22 s (378 k-points, 5 steps) on 16 vCPUs (AMD EPYC).", "r²SCAN single point with band energies (16 atoms, 192 k-points, bands at 183 k-points): 17 s on 16 vCPUs (AMD EPYC).", "Together these used 26 vCPU-minutes."]}}